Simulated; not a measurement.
{"formula": "HfFeIrGa", "space_group": "F-43m", "property": "lattice thermal conductivity", "of": {"temperature_K": 300}, "method": {"name": "the phonons' Boltzmann equation with three-phonon, four-phonon and isotope scattering but none by electrons or spins, and wave-like tunnelling between branches, on forces from r²SCAN", "program": "The DFT code, phono3py 4.13 and FourPhonon 1.3, with our own scripts for the force constants", "known_error": "In our test of r²SCAN near 300 K on 44 crystals that are bonded in three dimensions, it lay typically 13% above single crystals' measured values and 50% above polycrystals', and one in ten was off by a factor of 2. None of those was a metal or a magnet, or held hydrogen."}, "notes": ["The conductivity is a mean over directions, for the perfect lattice as it is at 0 K, whether or not that survives to this temperature.", "The force constants were fitted to the forces in 62 randomly displaced supercells, without the long-range forces of Born charges, which need a gap.", "In r²SCAN the crystal has no gap, or one of under 0.1 eV. Heat that electrons carry, which is most of a good metal's, is left out, and so is their scattering of phonons. In our test, InAs, InSb and black phosphorus, whose calculated gaps are under 0.1 eV, came within 13% of their measured conductivities. Cu, TiC and θ-TaN came within 15% of the lattice's part in published calculations that have that scattering, but W was 4 times as high. Al was about 2 to 3.5 times as high as published even without it. TiN, HfN, TaC and NbC, which were checked for their high values, were 4 to 9 times as high as published lattice parts.", "The strongest bonds set the cubic forces' share, which says little of a loosely held atom.", "The carriers' medians are weighted by the heat that each mode carries, and that of the free path needn't be the product of the other two. These medians follow whichever modes still carry the heat, so more scattering can raise them.", "Branches are counted from the lowest at each wavevector.", "The phonons' mesh has 3,375 wavevectors, and a listed mode's share of the heat is that of all its equivalent wavevectors together. The modes nearest Γ also stand for the longer waves that the mesh misses, so their shares, and those of the lowest frequencies, depend on the mesh.", "Tunnelling between branches is in the conductivity, and is left out of the shares of the heat and of the medians.", "The grains' walls are taken to scatter every phonon.", "The crystal is taken as perfectly ordered, and any mixing of its elements on one kind of site, as in a solid solution, would usually lower the conductivity, and greatly if their masses differ widely.", "The heat capacity and the diffusivity too are the vibrations' alone.", "The supercells' electrons are smeared by 0.2 eV, which weakens any anomaly that comes from the Fermi surface.", "Wavevectors q are in the reciprocal axes of the conventional cell.", "The values leave out spin–orbit coupling.", "The remaining notes are on the crystal's structure and ground state.", "r²SCAN puts the magnetic metals Cr, Fe and Co too low in energy beside many of their compounds, so one that has been made can seem unstable, most of all where that element is among its competing phases."], "caution": "Some of these results are doubtful; see the notes after them.", "structure": {"cell": {"a": 6.168}, "sites": [["Hf", "4a", 0, 0, 0], ["Fe", "4c", 0.25, 0.25, 0.25], ["Ir", "4d", 0.75, 0.75, 0.75], ["Ga", "4b", 0.5, 0.5, 0.5]], "relaxed_in": "r²SCAN", "starting_structure": "a calculated one from the Open Quantum Materials Database"}, "values": {"conductivity_W_per_m_K": 12, "isotopically_pure_conductivity_W_per_m_K": 12, "conductivity_in_100_nm_grains_W_per_m_K": 7.8, "frequency_below_which_heat_is_carried_in_100_nm_grains_cm-1": {"50%": 91, "90%": 178}, "percent_of_heat_by_the_lowest_three_branches_in_100_nm_grains": 71, "lattice_thermal_diffusivity_mm2_per_s": 4.3, "isochoric_heat_capacity_MJ_per_m3_K": 2.67, "heat_carriers": {"median_free_path_nm": 36, "median_speed_km_per_s": 2.3, "median_lifetime_ps": 14, "percent_of_heat_capacity_that_carries_half_the_heat": 2.8}, "frequency_below_which_heat_is_carried_cm-1": {"50%": 78, "90%": 167}, "percent_of_heat_by_frequency_cm-1": {"0 to 20": 6, "20 to 40": 14, "40 to 60": 15, "60 to 80": 15, "80 to 100": 17, "100 to 120": 9, "120 to 140": 3, "140 to 160": 7, "160 to 180": 7, "180 to 200": 4, "over 200": 3}, "percent_of_heat_by_branch": {"1": 23, "2": 22, "3": 34, "4": 3, "5": 5, "6": 5, "7 to 12": 8}, "modes_that_carry_the_most_heat": [{"branch": 3, "at": "q = (1/15, 1/15, 1/15)", "equivalent_wavevectors": 8, "frequency_cm-1": 30, "speed_km_per_s": 4.8, "lifetime_ps": 64, "percent_of_heat": 3.8}, {"branch": 3, "at": "q = (2/15, 0, 0)", "equivalent_wavevectors": 6, "frequency_cm-1": 33, "speed_km_per_s": 4.5, "lifetime_ps": 86, "percent_of_heat": 3.2}, {"branch": 3, "at": "q = (1/5, 1/15, 1/15)", "equivalent_wavevectors": 24, "frequency_cm-1": 55, "speed_km_per_s": 4.5, "lifetime_ps": 28, "percent_of_heat": 3.1}, {"branch": 3, "at": "q = (1/3, 1/5, 1/15)", "equivalent_wavevectors": 48, "frequency_cm-1": 94, "speed_km_per_s": 3.6, "lifetime_ps": 16, "percent_of_heat": 1.9}, {"branch": 1, "at": "q = (1/15, 1/15, 1/15)", "equivalent_wavevectors": 8, "frequency_cm-1": 15, "speed_km_per_s": 2.4, "lifetime_ps": 120, "percent_of_heat": 1.9}, {"branch": 2, "at": "q = (1/15, 1/15, 1/15)", "equivalent_wavevectors": 8, "frequency_cm-1": 15, "speed_km_per_s": 2.4, "lifetime_ps": 120, "percent_of_heat": 1.9}, {"branch": 3, "at": "q = (2/15, 2/15, 0)", "equivalent_wavevectors": 12, "frequency_cm-1": 48, "speed_km_per_s": 4.6, "lifetime_ps": 25, "percent_of_heat": 1.6}, {"branch": 3, "at": "q = (4/15, 2/15, 0)", "equivalent_wavevectors": 24, "frequency_cm-1": 73, "speed_km_per_s": 4.2, "lifetime_ps": 18, "percent_of_heat": 1.6}], "heat_capacity_weighted_anharmonic_linewidth_percent_of_frequency": 0.49, "cubic_forces_at_classical_thermal_displacements_percent_of_harmonic": 12, "four_phonon_percent_of_heat_carrying_phonons_scattering": 5, "tunnelling_percent_of_conductivity": 1}, "ground_state": {"method": "r²SCAN", "program": "dft", "energy_above_hull_meV_per_atom": 151, "magnetic_order": "antiferromagnetic"}, "notes_on_the_results": {"notes": ["The forces are those of the antiferromagnetic state that was calculated, at 0 K. Its spins then have less symmetry than the crystal, so the fit averages the force constants over their domains, and misses the harmonic forces by 1.2%. Heat that the spins carry is left out, and so is their scattering of phonons. That scattering would lower the lattice's part, above all where the spins are disordered.", "The conductivity would be 7% higher without four-phonon scattering, and 2% lower in the relaxation-time approximation.", "Our own correction for the longest sound waves, which phono3py's mesh samples poorly, gives 7% of the conductivity.", "By the fitted force constants, the lowest optical mode at Γ is 175 cm⁻¹, with 56% of its kinetic energy on Ir, 26% on Ga and 17% on Hf; and the lowest mode of the waves that double the cell, at L, is 83 cm⁻¹, moving the atoms mostly across the wavevector, with 52% of its kinetic energy on Ir and 40% on Hf. A mode can be low because its atoms are heavy, so these shares needn't show which atom is held most loosely.", "A separate calculation of its harmonic spectrum, by frozen waves, found no imaginary mode at its own wavevectors.", "The remaining notes are on the crystal's structure and ground state.", "Only some starts reach its moments, and DFT often gives such a metal moments that the real one lacks, so this one's may not be real.", "Spin–orbit coupling takes the ground state's density of states at the Fermi level from 0.04 to 0.09 per eV per atom."]}, "run_times": {"this_property": ["Drawing of randomly displaced supercells: 1 s on 4 vCPUs (AMD EPYC).", "r²SCAN single point, 66 runs (spin-polarised): from 39 s (24 atoms, 4×4×4 k-mesh) to 4.0 min (40 atoms, 80 k-points) on 16 vCPUs (AMD EPYC), summing to 1.9 h.", "phono3py and FourPhonon, phonon Boltzmann transport with three-phonon scattering and randomly sampled four-phonon processes, after a fit of force constants to given forces (4 atoms, 3,375 three-phonon q-points): 87 s on 16 vCPUs (Intel Xeon).", "Together these used 31 vCPU-hours."]}}